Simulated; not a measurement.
{"subject": "a clean grain boundary", "material": "Hf (hcp)", "boundary": "(10-13)[1-210] symmetric tilt boundary", "method": "Plane-wave PAW DFT in our DFT code, at 0 K, without vibrations or spin–orbit coupling. The cell is a periodic bicrystal of 36 atoms, with two equivalent boundaries about 13 Å apart. r²SCAN relaxed its atoms (to 0.01 eV/Å, from a shaken start in place of the program's test for saddles) and its third vector, with the other two held at r²SCAN's bulk lattice. The boundary's energy is the bicrystal's excess over the perfect crystal, on the same k-points in the plane. The work of separation is the energy to part one boundary into two faces in the same repeat, so it has no plastic work and no larger reconstruction. The faces are as the cut leaves them, and may keep part of the boundary. r²SCAN relaxed the faces on a coarser mesh, and their energy is on the bicrystal's. The values in PBEsol and RPBE are single points on r²SCAN's structures, scaled evenly to each method's own bulk volume. The bicrystal's mesh has 112 k-points, a Gaussian smearing of 0.15 eV is extrapolated to none, and the smooth cutoff's middle is 450 eV in r²SCAN, 450 eV in PBEsol and 450 eV in RPBE. The search for lower electronic states was on for these energies.", "search": "Potentials only proposed the structures. 1,073 trials, many with annealing, varied the grains' slide and the boundary's number of atoms, in repeats of up to 3 coincidence cells. Most ran on the learned potential NEP89, and the learned potential PET-MAD ranked the best. The first two searches, which were independent, ended on the same energy. r²SCAN relaxed 4 candidates, and this is the lowest that ended soundly, or the simplest within 0.003 J/m² plus 0.7% of it. The cut is the weakest that the potential found among 19 flat and wavy ones, with the two weakest compared in r²SCAN.", "lab_check": "This sort missed its lab check, of clean boundaries in metals. The median of three of our higher-energy boundaries stood for a polycrystal. The energies were measured hot, and ours are at 0 K. Works of separation are unchecked.", "our_tests": "These are of samples from all our crystals. Of 62 boundaries searched again, about three times as long and from other seeds, 4 fell by 3 to 5% in energy and no other by over 1%. In 30, grains 1.7 times as thick changed the energy by 1.3% on average (at most 6.5%), and the excess volume by 0.03 Å (10% of its mean). Relaxing 13 again, with no symmetry and the program's own tolerances and test for saddles, left 12 within 0.5%, while one grain of the other transformed. On six, VASP's r²SCAN was within 3% of our DFT code's in the work of separation, and in the energy within 4%, or 0.003 J/m² for a twin of 0.02.", "geometry": {"relation": "The upper grain is the lower one turned by 180° about the boundary's normal.", "disorientation_deg": 63, "lower_grain's_directions": {"x": "[1-210]", "y": "[30-3-2]"}, "r²SCAN_lattice_constants_A": [3.198, 3.198, 5.047], "in_series": ["symmetric tilt about [1-210], at 63° (the tilt angle, which is 0° on (0001))", "twins by 180° about the boundary's normal"]}, "boundary_energy_J_m2": {"r²SCAN": 0.416, "PBEsol": 0.384, "RPBE": 0.355}, "work_of_separation_J_m2": {"r²SCAN": 3.75, "PBEsol": 3.77, "RPBE": 3.19}, "agreement": "The methods agree on the sign of the boundary's energy, and span 15% of r²SCAN's value. The methods agree on the sign of the work of separation, and span 15% of r²SCAN's value.", "r²SCAN_plain_faces": {"about": "r²SCAN relaxed the perfect crystal's slab, 14 Å thick or more and in its smallest repeat, at the flat cut on this plane that the potential found weakest. Where the grains' planes differ, it's the mean of their two slabs. The work to those faces is the work of that cleaving less the boundary's energy.", "work_of_cleaving_the_perfect_crystal_J_m2": 4.17, "work_of_separation_to_those_faces_J_m2": 3.75}, "r²SCAN_form": {"about": "A bond joins atoms within 3.84 Å. An atom is disturbed if its nearest shells, of twelve or more atoms, lie, as a root mean square, over a tenth of the shortest bond from their places in either grain. A hole's radius is the distance from its middle to the nearest nucleus. Counts are for one boundary.", "excess_volume_A3_per_A2": 0.19, "repeat_in_coincidence_cells": 1, "repeat's_area_A2": 31.1, "the_boundary's_plane_is": "a mirror", "disturbed_atoms_per_nm2": 12.9, "net_bonds_missing_per_nm2": 3.2, "bonds_cut_in_separation_per_nm2": 38.6, "shortest_distances_A": {"bicrystal": {"Hf–Hf": 3.01}, "bulk": {"Hf–Hf": 3.13}}, "roomiest_hole's_radius_A": {"bicrystal": 2.46, "bulk": 2.24}}, "r²SCAN_sites": {"about": "The 5 most disturbed of the boundary's unlike sites, and then the bulk's.", "columns": ["element", "height_over_the_boundary_A", "in_each_repeat", "bonds", "shortest_bond_A", "mean_bond_A", "voronoi_volume_A3"], "rows": [["Hf", 0.0, 1, 12, 3.2, 3.26, 24.8], ["Hf", 0.0, 1, 12, 3.1, 3.15, 22.2], ["Hf", 1.54, 2, 11, 3.01, 3.15, 23.2], ["Hf", 1.56, 2, 12, 3.07, 3.19, 22.8], ["Hf", 2.83, 2, 12, 3.07, 3.18, 22.8], ["Hf", "bulk", null, 12, 3.13, 3.16, 22.4]]}, "r²SCAN_other_forms": [{"repeat_in_coincidence_cells": 1, "boundary_energy_J_m2": 0.468, "excess_volume_A3_per_A2": 0.09}], "r²SCAN_structure": {"about": "The relaxed bicrystal, in Cartesian Å. One boundary lies at z = 13.13, and the other at about 0.", "cell": [[3.198, 0.0, 0.0], [-1.599, 9.722, 0.0], [0.0, 0.0, 26.257]], "atoms": ["Hf 0.00 6.20 0.00", "Hf 0.00 1.66 0.00", "Hf 1.60 8.47 1.54", "Hf 1.60 4.00 1.56", "Hf 1.60 1.20 2.83", "Hf 0.00 6.40 3.09", "Hf 0.00 3.54 4.27", "Hf 1.60 8.82 4.53", "Hf 1.60 5.90 5.76", "Hf 1.60 1.45 5.95", "Hf 0.00 8.27 7.18", "Hf 0.00 3.82 7.37", "Hf 0.00 0.90 8.60", "Hf 1.60 6.18 8.86", "Hf 1.60 3.33 10.04", "Hf 0.00 8.52 10.30", "Hf 0.00 5.72 11.56", "Hf 0.00 1.25 11.59", "Hf 1.60 3.52 13.13", "Hf 1.60 8.06 13.13", "Hf 0.00 1.25 14.67", "Hf 0.00 5.72 14.69", "Hf 0.00 8.52 15.96", "Hf 1.60 3.33 16.22", "Hf 1.60 6.18 17.40", "Hf 0.00 0.90 17.66", "Hf 0.00 3.82 18.89", "Hf 0.00 8.27 19.08", "Hf 1.60 1.45 20.31", "Hf 1.60 5.90 20.50", "Hf 1.60 8.82 21.72", "Hf 0.00 3.54 21.98", "Hf 0.00 6.40 23.17", "Hf 1.60 1.20 23.43", "Hf 1.60 4.00 24.69", "Hf 1.60 8.47 24.72"]}, "notes_on_the_results": {"doubts": ["In r²SCAN the cleaved cell is spin-polarised."]}, "run_times": ["search for the boundary's low forms, on the learned potential NEP89 (in LAMMPS) and the learned potential PET-MAD, 2 runs: 275 to 334 s each on 16 vCPUs (Intel Xeon).", "r²SCAN relaxation of the bulk, in our DFT code (2 atoms): 24 s on 16 vCPUs (AMD EPYC).", "r²SCAN relaxation of one form of the boundary, with single points of it and of the perfect crystal, in our DFT code, 4 runs (36 atoms): 339 to 479 s each on 16 vCPUs (Intel Xeon).", "r²SCAN single points of the bicrystal and the perfect crystal, in our DFT code, 2 runs (36 atoms): 1,067 to 1,181 s each on 16 vCPUs (AMD EPYC, Intel Xeon).", "search for the weakest cut, on the learned potential PET-MAD (36 atoms): 46 s on 16 vCPUs (AMD EPYC).", "r²SCAN relaxation and single point of the cleaved cell, in our DFT code, 2 runs (36 atoms): 9,931 to 11,763 s each on 16 vCPUs (Intel Xeon).", "PBEsol relaxation of the bulk, in our DFT code (2 atoms): 19 s on 16 vCPUs (AMD EPYC).", "PBEsol single points of the bicrystal and the perfect crystal, in our DFT code (36 atoms): 413 s on 16 vCPUs (AMD EPYC).", "PBEsol single point of the cleaved cell, in our DFT code (36 atoms): 368 s on 16 vCPUs (Intel Xeon).", "RPBE relaxation of the bulk, in our DFT code (2 atoms): 31 s on 16 vCPUs (Intel Xeon).", "RPBE single points of the bicrystal and the perfect crystal, in our DFT code (36 atoms): 892 s on 16 vCPUs (Intel Xeon).", "RPBE single point of the cleaved cell, in our DFT code (36 atoms): 464 s on 16 vCPUs (AMD EPYC).", "search for the perfect crystal's weakest flat cut, on the learned potential PET-MAD (20 atoms): 19 s on 8 vCPUs (AMD EPYC).", "r²SCAN relaxation and single point of the cleaved cell, in our DFT code (20 atoms): 4,362 s on 8 vCPUs (Intel Xeon)."]}